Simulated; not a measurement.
{"formula": "NaLiPdF6", "space_group": "P4_2nm", "property": "relaxed structure and formation energy", "method": {"name": "r²SCAN", "program": "dft", "known_error": "On oxides and halides in our tests, it missed measured formation enthalpies by 0.07 eV per atom and volumes by 1% on average. Its competing phases and elements may have used any of our builds. Put on one zero, their energies agreed within 0.13 meV per atom in nine of ten, but about one magnetic run in fifty ended in another state."}, "notes": ["A learned potential took the relaxation's first steps, and DFT finished it. No distortion of lower symmetry was looked for, except any that an order of spins or orbitals brings, so the crystal may be unstable against one.", "The hull is built from a list of measured and predicted phases of these elements, in the same method. Most of those were relaxed by a learned potential and then loosely by DFT, which in a few left the potential's cell as it was.", "In our tests the cohesive energies of 22 transition metals missed by 0.4 eV per atom on average, and a compound carries its elements' errors in proportion.", "A label such as F1 counts that element's sites, in the structure's order.", "The formation energy is relative to bcc Na, bcc Li, fcc Pd (ferromagnetic in r²SCAN, unlike the real metal; the moments lower that metal by about 10 meV per Pd atom) and F₂ molecules.", "Our list of phases has no other structure of this formula, so none was compared.", "In our tests on compounds of Rh, Ir, Pd, Pt or Au with oxygen or a halogen, the gap in r²SCAN was typically 30 to 50% narrower than HSE06's, which may itself be too wide."], "values": {"formation_energy_eV_per_atom": -2.253, "energy_above_hull_meV_per_atom": 23, "cohesive_energy_eV_per_atom": 3.59, "band_gap_eV": 2.55, "gap_is_direct": true, "least_direct_gap_eV": 2.55, "density_g_per_cm3": 3.78, "volume_Å3_per_atom": 12.23, "magnetic_order": "none", "dimensions_of_bonding": 3, "is_polar": true, "nearest_neighbours_Å": {"Pd–F": 1.92, "Li–F": 2.08, "Na–F": 2.18}, "neighbours": {"Na": "6 F (2 at 2.18, 2 at 2.21 and 2 at 2.23 Å) [NaF₆ octahedron, angles 73 to 101°]", "Li": "6 F (2 at 2.08 and 4 at 2.11 Å) [LiF₆ octahedron, angles 72 to 99°]", "Pd": "6 F at 1.92 Å [PdF₆ octahedron, angles 80 to 96°]", "F1": "1 Pd at 1.92 Å, 1 Li at 2.11 Å and 1 Na at 2.18 Å", "F2": "1 Pd at 1.92 Å, 1 Li at 2.08 Å and 1 Na at 2.23 Å", "F3": "1 Pd at 1.92 Å, 1 Li at 2.11 Å and 1 Na at 2.21 Å"}, "shortest_distances_of_other_pairs_Å": {"Na–Li": 3.12, "Na–Pd": 3.18, "Li–Pd": 3.18}, "lowest_mixture_of_other_formulas": [{"formula": "Li2PdF6", "space_group": "P4_2/mnm", "share_of_atoms": 0.5, "formation_energy_eV_per_atom": -2.296, "structure_is_from": "the Materials Project"}, {"formula": "Na2PdF6", "space_group": "P321", "share_of_atoms": 0.5, "formation_energy_eV_per_atom": -2.256, "structure_is_from": "the Materials Project"}], "energy_above_that_mixture_meV_per_atom": 23}, "structure": {"cell": {"a": 4.821, "c": 9.47}, "sites": [["Na", "2a", 0, 0, 0], ["Li", "2a", 0, 0, 0.3292], ["Pd", "2a", 0, 0, 0.6647], ["F", "4c", 0.1806, 0.1806, 0.5095], ["F", "4c", 0.196, 0.196, 0.8108], ["F", "4c", 0.2188, 0.2188, 0.1716]], "relaxed_in": "r²SCAN", "before_relaxation": {"source": "a calculated one from the Alexandria database", "space_group": "P4_2nm", "cell": {"a": 4.92, "c": 9.665}, "sites": [["Na", "2a", 0, 0, 0], ["Li", "2a", 0, 0, 0.33], ["Pd", "2a", 0, 0, 0.6645], ["F", "4c", 0.1798, 0.1798, 0.5091], ["F", "4c", 0.1954, 0.1954, 0.8105], ["F", "4c", 0.2193, 0.2193, 0.1716]]}}, "notes_on_the_results": {"notes": ["Through its 6 F, Na shares edges with 1 Li and 1 Pd, and corners with 4 Li and 4 Pd. Through its 6 F, Li shares edges with 1 Na and 1 Pd, and corners with 4 Na and 4 Pd. Through its 6 F, Pd shares edges with 1 Na and 1 Li, and corners with 4 Na and 4 Li.", "No moments survive from a start with parallel spins.", "The band gap is direct, at A. The conduction bands are as low at M, to within 0.01 eV."]}, "run_times": {"relaxation_and_ground_state": ["The learned potential PET-MAD, first guess at the structure, which DFT may not use (18 atoms): 12 s on 4 vCPUs (Intel Xeon).", "r²SCAN single point, 2 runs (18 atoms): 19 s (192 k-points) and 22 s (75 k-points, spin-polarised) on 4 vCPUs (Intel Xeon).", "r²SCAN relaxation (18 atoms, 75 k-points, 5 steps): 17 s on 4 vCPUs (Intel Xeon).", "r²SCAN single point with band energies, 6 runs (18 atoms, 75 k-points): from 8 s (bands at 6 k-points) to 30 s (bands at 46 k-points) on 4 vCPUs (Intel Xeon), summing to 93 s.", "Together these used 11 vCPU-minutes."]}}